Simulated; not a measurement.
{"material": "amorphous In₄₀Al₃₉Sn₂₁ oxide", "family": "amorphous oxide semiconductors", "design": {"base": "Sn", "second": "In", "second_percent": 40, "third": "Al", "third_percent": 39, "fourth": null, "fourth_percent": 0}, "nominal_atomic_percent": {"Al": 14.97, "In": 15.36, "O": 61.61, "Sn": 8.06}, "method": "One cell of this glass, which learned potentials quenched from the melt and DFT then relaxed. One cell's values scatter about the glass's. Springs kept the hot anions from pairing. So fast a quench leaves more disorder than a real glass has, and the composition may really crystallise or unmix. VASP then calculated the cells in r²SCAN+rVV10 at one k-point, without spin. A cell counts as relaxed if no force is over 0.15 eV/Å. A learned potential proposes how the ions follow a strain or a field, and directions in which it slides are pinned. That can leave one cell's modulus a fifth too high. The moduli are Voigt's averages, an upper bound. Neighbours are counted within 1.32 times the cation's usual distance to its three nearest anions, and their means are over the cations. The mean bond length averages each kind of bond's median. The formation energy is from the elements' crystals and molecules, whose runs had their own cutoff and k-meshes, with no correction. The electrons' responses are plain r²SCAN's. The spectrum is of independent electrons on a finer mesh, with the empty bands raised by HSE06's shift. Tauc's line is fitted where α is 30,000 to 200,000 per cm, and no gap is given where it ends well below the cells' lowest transitions. The index is at 633 nm, from ε∞ in a finite field, with that spectrum's dispersion.", "check_against_measurements": {"summary": "Against measurements on dense films and bulk glasses of oxides and oxynitrides, this method's mean error, and its root-mean-square error in a change, were: density 1% low and 5% (45 cases); Young's modulus 18% low and 21% (29 cases); index 1% high and 3% (34 cases); dielectric constant κ 3% low and 37% (76 cases); Tauc gap 13% low and 23% (31 cases, and 1 with no value). Over amorphous materials of all sorts, they were 1% high and 2% for 50 bond lengths, and 1% high and 13% for 53 coordination numbers. No formation energy or thermal conductivity was compared.", "properties": {"density": {"bar": "met", "least_change_taken_as_resolved": "12%"}, "Young's modulus": {"bar": "missed, with an error in a change of 21% (23% among films), against a bar of 11% and 64% for predicting no change", "least_change_taken_as_resolved": "26%"}, "refractive index": {"bar": "missed, with an error in a change of 4.1% among films, against a bar of 3.5% and 19% for predicting no change", "least_change_taken_as_resolved": "7%"}, "dielectric constant κ": {"bar": "missed, with an error in a change of 37% (45% among films), against a bar of 15% and 90% for predicting no change", "least_change_taken_as_resolved": "57%"}, "mean bond length": {"bar": "missed, with an error in a change of 2.7% among films, against a bar of 2% and 22% for predicting no change", "least_change_taken_as_resolved": "4%"}, "mean coordination number": {"bar": "missed, with an error in a change of 13% (15% among films), against a bar of 10% and 69% for predicting no change", "least_change_taken_as_resolved": "17%"}}}, "atoms_in_the_cell": {"Al": 15, "In": 15, "O": 61, "Sn": 8}, "density_g_per_cm3": 5.453, "youngs_modulus_gpa": 108.612, "mean_coordination": 5.132, "mean_bond_length_angstrom": 2.014, "formation_energy_ev_per_atom": -2.298, "bulk_modulus_gpa": 105.317, "shear_modulus_gpa": 40.89, "failures": [], "structure_from_the_learned_potential": {"cubic_cell_side_angstrom": 10.723, "positions_angstrom": {"Al": [[1.527, 9.262, 8.069], [7.029, 0.797, 2.096], [6.049, 7.299, 2.968], [8.422, 7.026, 8.432], [3.996, 2.097, 2.384], [8.771, 7.112, 3.017], [1.031, 1.688, 3.149], [3.223, 0.655, 9.245], [9.601, 2.481, 1.444], [7.745, 4.118, 10.263], [10.575, 4.882, 7.151], [7.768, 4.137, 2.71], [9.807, 10.646, 6.903], [1.632, 6.002, 9.574], [0.543, 2.732, 9.38]], "In": [[4.783, 5.797, 0.724], [6.734, 0.819, 8.301], [5.386, 2.58, 10.614], [5.136, 1.004, 5.241], [2.53, 7.155, 3.444], [1.498, 8.745, 0.239], [9.591, 6.115, 0.479], [2.409, 10.131, 5.505], [4.637, 4.559, 4.36], [8.246, 2.539, 5.35], [9.56, 10.555, 10.219], [2.826, 6.406, 6.719], [2.019, 4.128, 1.019], [2.069, 2.844, 6.367], [4.017, 10.002, 2.039]], "O": [[10.136, 1.075, 2.503], [8.838, 4.236, 6.555], [6.547, 8.165, 4.412], [6.838, 0.423, 3.809], [1.476, 5.468, 7.926], [3.601, 7.701, 5.171], [0.494, 3.207, 2.064], [0.508, 5.529, 5.514], [8.889, 6.694, 4.783], [1.073, 2.861, 4.522], [6.025, 9.747, 9.385], [8.821, 0.374, 8.286], [10.183, 6.115, 2.566], [7.24, 6.997, 7.115], [6.207, 9.843, 6.372], [1.452, 8.117, 6.699], [2.405, 7.807, 9.207], [3.192, 10.0, 8.062], [10.054, 1.938, 10.491], [5.634, 5.924, 5.532], [4.767, 1.468, 9.045], [5.79, 8.708, 1.885], [7.778, 10.544, 0.798], [0.557, 6.916, 10.595], [8.283, 7.551, 1.313], [1.077, 0.147, 4.118], [3.262, 4.516, 5.931], [8.487, 8.403, 9.51], [9.225, 9.037, 6.3], [3.418, 10.09, 10.613], [9.203, 3.728, 3.754], [10.522, 9.446, 1.148], [0.706, 8.181, 4.085], [8.844, 8.956, 3.477], [2.514, 1.257, 2.216], [9.067, 0.659, 5.451], [2.686, 8.431, 1.9], [4.627, 6.222, 2.809], [7.228, 2.588, 9.594], [6.27, 4.438, 0.477], [9.861, 6.539, 7.509], [5.502, 7.379, 10.336], [4.481, 2.585, 3.942], [4.465, 7.393, 7.69], [3.967, 3.442, 1.264], [0.69, 4.352, 10.133], [6.844, 3.939, 4.379], [5.294, 1.095, 1.597], [2.113, 5.181, 2.985], [2.044, 1.879, 9.44], [8.828, 4.193, 1.014], [7.764, 2.378, 2.032], [0.819, 10.56, 6.944], [3.28, 1.22, 6.244], [8.347, 5.571, 9.491], [4.043, 10.261, 4.144], [6.577, 1.863, 6.475], [0.329, 3.159, 7.604], [0.581, 9.794, 9.403], [3.033, 5.508, 10.527], [7.293, 5.964, 2.9]], "Sn": [[10.465, 7.509, 5.785], [7.57, 5.515, 5.691], [0.284, 4.595, 3.705], [10.553, 9.835, 3.034], [4.303, 8.655, 9.257], [5.545, 7.892, 6.136], [7.753, 9.79, 4.976], [7.045, 8.708, 0.186]]}}, "structure_relaxed_by_dft": {"cubic_cell_side_angstrom": 10.726, "positions_angstrom": {"Al": [[1.526, 9.269, 8.062], [7.032, 0.798, 2.094], [6.049, 7.3, 2.968], [8.418, 7.014, 8.431], [3.992, 2.097, 2.383], [8.781, 7.123, 3.024], [1.028, 1.702, 3.161], [3.227, 0.654, 9.243], [9.606, 2.484, 1.451], [7.753, 4.115, 10.278], [10.574, 4.881, 7.154], [7.766, 4.142, 2.701], [9.809, 10.654, 6.905], [1.633, 5.996, 9.577], [0.536, 2.733, 9.379]], "In": [[4.786, 5.79, 0.731], [6.732, 0.822, 8.294], [5.396, 2.575, 10.623], [5.136, 1.005, 5.237], [2.525, 7.16, 3.447], [1.498, 8.743, 0.237], [9.591, 6.129, 0.48], [2.424, 10.112, 5.494], [4.631, 4.556, 4.362], [8.243, 2.541, 5.335], [9.562, 10.559, 10.22], [2.833, 6.401, 6.724], [2.017, 4.117, 1.024], [2.069, 2.834, 6.386], [4.027, 9.998, 2.026]], "O": [[10.128, 1.085, 2.527], [8.837, 4.242, 6.545], [6.56, 8.162, 4.412], [6.852, 0.43, 3.809], [1.479, 5.458, 7.929], [3.597, 7.728, 5.178], [0.489, 3.212, 2.074], [0.509, 5.539, 5.519], [8.898, 6.704, 4.786], [1.068, 2.87, 4.538], [6.027, 9.744, 9.381], [8.818, 0.374, 8.288], [10.198, 6.132, 2.568], [7.245, 6.997, 7.109], [6.205, 9.849, 6.368], [1.452, 8.108, 6.711], [2.416, 7.8, 9.213], [3.192, 9.997, 8.062], [10.066, 1.936, 10.503], [5.627, 5.93, 5.526], [4.771, 1.468, 9.051], [5.788, 8.705, 1.884], [7.775, 10.543, 0.797], [0.559, 6.917, 10.596], [8.273, 7.554, 1.322], [1.098, 0.154, 4.114], [3.268, 4.506, 5.941], [8.489, 8.39, 9.516], [9.227, 9.046, 6.3], [3.419, 10.096, 10.614], [9.2, 3.745, 3.752], [10.536, 9.466, 1.15], [0.708, 8.195, 4.097], [8.854, 8.962, 3.482], [2.498, 1.284, 2.203], [9.067, 0.662, 5.456], [2.677, 8.439, 1.906], [4.624, 6.227, 2.816], [7.237, 2.587, 9.594], [6.282, 4.434, 0.502], [9.863, 6.536, 7.517], [5.5, 7.376, 10.342], [4.48, 2.581, 3.941], [4.476, 7.385, 7.695], [3.973, 3.446, 1.263], [0.69, 4.35, 10.137], [6.835, 3.933, 4.363], [5.294, 1.093, 1.604], [2.118, 5.181, 2.987], [2.041, 1.879, 9.411], [8.837, 4.202, 1.025], [7.767, 2.379, 2.025], [0.819, 10.558, 6.935], [3.281, 1.211, 6.239], [8.342, 5.566, 9.495], [4.053, 10.266, 4.122], [6.579, 1.868, 6.471], [0.311, 3.159, 7.608], [0.571, 9.781, 9.4], [3.03, 5.507, 10.542], [7.301, 5.966, 2.915]], "Sn": [[10.467, 7.515, 5.797], [7.568, 5.518, 5.667], [0.283, 4.604, 3.711], [10.562, 9.847, 3.039], [4.305, 8.65, 9.259], [5.551, 7.894, 6.139], [7.755, 9.795, 4.977], [7.043, 8.708, 0.181]]}}, "run_times": ["melt and quench on the learned potential PET-MAD-S 1.6 (with VASP's single points, to correct its pressure), 6 runs (99 atoms): 1,866 to 3,046 s each on 16 vCPUs (AMD EPYC, Intel Xeon).", "r²SCAN+rVV10 relaxation in VASP, 6 runs (99 atoms): 205 to 1,921 s each on 16 vCPUs (AMD EPYC, Intel Xeon).", "r²SCAN response to a field in VASP, 4 runs (99 atoms): 882 to 2,399 s each on 16 vCPUs (AMD EPYC, Intel Xeon).", "r²SCAN+rVV10 force constants in VASP, 4 runs (99 atoms): 745 to 996 s each on 16 vCPUs (AMD EPYC, Intel Xeon).", "r²SCAN+rVV10 elastic constants in VASP, 6 runs (99 atoms): 1,017 to 1,647 s each on 16 vCPUs (AMD EPYC, Intel Xeon).", "HSE06 levels in VASP, 4 runs (99 atoms): 150 to 259 s each on 16 vCPUs (AMD EPYC).", "r²SCAN optical spectrum in VASP, 4 runs (99 atoms): 910 to 1,599 s each on 16 vCPUs (AMD EPYC, Intel Xeon)."]}